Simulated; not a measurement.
{"formula": "LaIrZn", "space_group": "Pnma", "property": "optical response and colour of a metal", "method": {"name": "r²SCAN", "program": "dft", "known_error": "In our tests on 21 metals, its reflectance near 633 nm missed the measured one by 4 percentage points in the median, but by 19 to 28 in copper, TiN and AuAl₂, and in an earlier test by 38 in VN."}, "notes": ["The spectrum is that of independent particles, without local fields or spin–orbit coupling. The free electrons' damping isn't calculated, but taken as 0.1 eV. The transitions between bands are smeared by 0.1 eV, and their lifetimes, which would smooth peaks and dips, are left out.", "A reflectance is a flat surface's at normal incidence, and the colour is that of its mirror reflection in daylight. They and ε are means over polarisations. The film is free-standing and has that mean ε, and the sunlight is AM1.5G. The sphere is far smaller than the wavelength, and a value for a range is a mean over photon energy.", "r²SCAN misplaces the f levels of La, so the transitions from or to them are unreliable.", "The lowest plasmon is taken as the first energy at which ε₁ rises through zero with an ε₂ under 2, or under 5 if that zero is sharp. The strongest peak of energy loss can lie far higher. Over 8 eV ε₁ often grazes zero, so the plasmon can be many eV wide, and another zero could have counted. Its energy hasn't been tested against measurement."], "values": {"unscreened_plasma_energy_of_free_electrons_eV": 3.59, "least_unscreened_plasma_energy_over_polarisations_eV": 3.08, "polarisation_of_plasmon_and_onset": "along b", "lowest_plasmon_eV": 12.9, "interband_onset_eV": null, "reflectance_percent": {"450 nm": 55, "550 nm": 56, "633 nm": 54, "650 nm": 54}, "permittivity_at_633_nm": {"ε1": 4.0, "ε2": 25}, "interband_ε2": {"0.5 eV": 65, "0.75 eV": 46, "1 eV": 39, "1.25 eV": 27, "1.5 eV": 21, "2 eV": 24, "3 eV": 15, "5 eV": 7.9}, "colour_CIELAB": {"L*": 79, "a*": -2, "b*": 1, "C*": 3}, "sunlight_absorbed_by_an_opaque_piece_percent": 42, "daylight_through_a_10_nm_film_percent": 18, "width_of_hyperbolic_range_eV": 0.0, "absorption_of_a_small_sphere_in_water_um2_per_um3": {"400 to 700 nm": 13, "700 to 1350 nm": 5.4}, "mean_interband_ε2_from_800_to_2500_nm": 37}, "structure": {"cell": {"a": 7.181, "b": 4.177, "c": 8.276}, "sites": [["La", "4c", 0.0321, 0.25, 0.1879], ["Ir", "4c", 0.2652, 0.25, 0.8815], ["Zn", "4c", 0.1398, 0.25, 0.5633]], "relaxed_in": "r²SCAN", "starting_structure": "a guess, made by putting other elements into another crystal's structure, and relaxing or resizing it with learned potentials"}, "ground_state": {"method": "r²SCAN", "program": "dft", "energy_above_hull_meV_per_atom": 8, "magnetic_order": "none"}, "notes_on_the_results": {"notes": ["The free electrons' plasma energy is 3.59 eV (3.3 along a, 4.3 along b and 3.1 along c). The plasmon is given for light polarised along b, where the crystal conducts best. That polarisation's ε₁ first rises through zero at 1.40 eV, but with an ε₂ of 21 that is too damped to count as a plasmon. The lowest zero that is sharp, or has little loss, is the plasmon at 12.90 eV.", "For light polarised along b, the ε₂ of the transitions between bands is already over 1 at 0.3 eV, the lowest energy that is looked at, so no onset is given. A clear window, in which it stays under 1 just above the plasmon, is looked for only where the plasmon lies under 5 eV.", "At 633 nm, by axis, ε is 3.4 + 26i along a, 5.8 + 32i along b and 2.8 + 16i along c. Depending on the polarisation, it reflects 56% along a, 59% along b and 48% along c, a contrast of 11 points.", "The absorption of a small sphere of it in water has no strong, clear peak between 0.5 and 5 eV, but rises to 68 μm² per μm³ by 5 eV. The sphere's plasmon needs ε₁ near −3.5 and a small ε₂.", "From 2.14 eV to 3.27 eV, ε₁ is negative for one polarisation and positive for another, and that is the widest of several such stretches. But to count as hyperbolic it has to be larger in size than ε₂ in both, and no such range is 0.05 eV wide. Within that stretch it comes nearest at 2.33 eV, where ε is −0.70 + 24i along a, −7.6 + 28i along b and 4.9 + 18i along c.", "The remaining notes are on the crystal's structure and ground state.", "The crystal lies 8 meV per atom above another structure of this formula, one built by analogy with a form of LaRhZn, in space group Pnma too but with its atoms arranged differently."]}, "run_times": {"this_property": ["r²SCAN single point with independent-particle optics (12 atoms, 270 k-points, 135-point k-mesh for the optics, 223 bands, k·p interpolation between the k-points): 2.6 min on 4 vCPUs (AMD EPYC)."]}}